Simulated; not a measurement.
{"formula": "Mg4AuSn", "space_group": "R-3m", "property": "Mössbauer parameters", "of": {"nucleus": "197Au"}, "method": {"name": "r²SCAN", "program": "dft", "known_error": "Those of linear gold(I) were 11 to 38% too small, and those of square-planar gold(III) up to 1.9 mm/s off, most of all where the measured one is near zero."}, "notes": ["Spin–orbit coupling is left out, which can move the gradients at and beside Au and Sn. In our tests it moved some heavy elements' by next to nothing, and Bi's in Bi₂Se₃ by over half.", "The line was fitted to shifts from −1.47 to +2.45 mm/s, so one outside that range may be further off."], "values": {"sites": {"Au": {"isomer_shift_mm_per_s": null, "quadrupole_splitting_mm_per_s": -0.47, "Vzz_1e21_V_per_m2": -4.41, "asymmetry": 0, "Vzz_axis": "along c (towards a neighbouring Mg)"}}}, "structure": {"cell": {"a": 4.648, "c": 22.868}, "sites": [["Mg", "6c", 0, 0, 0.1196], ["Mg", "6c", 0, 0, 0.3697], ["Au", "3a", 0, 0, 0], ["Sn", "3b", 0, 0, 0.5]], "relaxed_in": "r²SCAN", "starting_structure": "a calculated one from the Alexandria database"}, "ground_state": {"method": "r²SCAN", "program": "dft", "energy_above_hull_meV_per_atom": 61, "magnetic_order": "none"}, "notes_on_the_results": {"notes": ["The parameters are for atoms at rest. Velocities are for the γ ray of 77.3 keV. The splitting has the sign of eQVzz, for the ground level's tabulated quadrupole moment Q of +547 mb (Stone, IAEA, INDC(NDS)-0833, 2021).", "At Au the isomer shift comes out as +6.01 mm/s.", "At Au, a coarser mesh of k-points changes the quadrupole splitting by 0.06 mm/s.", "By Löwdin's projections in the DFT code, Au's d orbitals hold 9.85 electrons, and dxy + dx²−y² − (dxz + dyz)/2 − dz² is 0.00, with z along the axis of Vzz. These counts move charge from anions to cations, so they compare only between sites with like neighbours, and to about 0.03 electron. A positive imbalance makes Vzz more positive, but uneven p orbitals, which aren't counted, often outweigh it.", "The isomer shift is against a source in Pt, from the density at the nucleus by a straight line that is fitted to the measured shifts of 12 sites. It misses those by nearly a fifth of their range, so the shift isn't given as a value.", "The remaining notes are on the crystal's structure and ground state.", "Another structure of this formula, one from Alexandria in space group Pnma, lies 19 meV per atom below the crystal."]}, "run_times": {"this_property": ["r²SCAN single point with electric field gradients (6 atoms, 2,916 k-points): 66 s on 4 vCPUs (Intel Xeon).", "r²SCAN single point with electric field gradients on a coarser k-mesh as a check (6 atoms, 1,372 k-points): 15 s on 4 vCPUs (Intel Xeon).", "r²SCAN single point (6 atoms, 784 k-points): 20 s on 4 vCPUs (Intel Xeon).", "Together these used 6.7 vCPU-minutes."]}}